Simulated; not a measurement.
{"formula": "Bi2Se3", "space_group": "C2/m", "property": "surface energy and band edges", "of": {"face": "(0 0 1)", "termination": "2 Se, with Bi at 1.43 Å beneath it as cut"}, "method": {"name": "r²SCAN+rVV10 on a slab, with HSE06 for the band edges that are marked so", "program": "dft", "known_error": "In our tests on ten faces, ionisation energies were on average 0.4 eV off in HSE06 and 0.8 in r²SCAN, and up to 1.1 and 1.7 too low (MgO), and seven faces' affinities 0.3 and 0.4 eV off on average, and up to 0.9 and 1.2; the surface energy is untested."}, "notes": ["Layers, chains or molecules can stay where the learned potential left them, with forces under the limit, so the outer atoms' moves are unsure.", "The cut breaks no bond between nearest neighbours.", "The slab is bare and stoichiometric. A learned potential (PET-OMat) chose its cut and starting positions, from which r²SCAN+rVV10 relaxed it, with its middle held. A reconstruction may have been missed.", "The remaining notes are on the crystal's structure and ground state.", "The ground state's two gaps alone don't show whether spin–orbit coupling has inverted the bands.", "Without spin–orbit coupling, the gap in r²SCAN+rVV10 of a compound of Pb, Bi or Po can be far wider than the real one, as it is in PbTe and Bi₂Te₃.", "With spin–orbit coupling a gap in r²SCAN+rVV10 is usually too narrow, unless the bands are inverted, so it needn't be nearer the real one than the gap without."], "caution": "Some of these results are doubtful; see the notes after them.", "structure": {"cell": {"a": 14.923, "b": 4.044, "c": 9.557, "beta": 93.8}, "sites": [["Bi", "4i", 0.0217, 0, 0.2916], ["Bi", "4i", 0.2331, 0, 0.6989], ["Se", "4i", 0.1705, 0, 0.1391], ["Se", "4i", 0.3597, 0, 0.5049], ["Se", "4i", 0.4323, 0, 0.1439]], "relaxed_in": "r²SCAN+rVV10", "starting_structure": "a calculated one from the Materials Cloud three-dimensional crystals database, as copied in the data set Massive Atomic Diversity", "slab": {"atoms": 30, "thickness_A": 28.6, "surface_cell": {"a": 4.04, "b": 7.73, "gamma": 105.2}}}, "values": {"surface_energy_J_per_m2": 0.15, "ionisation_energy_eV": 5.84, "electron_affinity_eV": 5.24, "ionisation_energy_hse06_eV": 6.0, "electron_affinity_hse06_eV": 5.16, "gap_at_face_eV": 0.6, "tensile_surface_stress_averaged_over_directions_N_per_m": 0.1, "outer_atoms_move_out_from_slab_middle_A": {"Se": {"least": -0.04, "greatest": 0.1}}}, "ground_state": {"method": "r²SCAN+rVV10", "program": "dft", "energy_above_hull_meV_per_atom": 62, "magnetic_order": "none"}, "notes_on_the_results": {"notes": ["The values leave out spin–orbit coupling, which takes the crystal's gap from 0.60 to 0.37 eV, and can move both band edges. If it inverts the bands, the real face may have states that cross the gap.", "The remaining notes are on the crystal's structure and ground state.", "The crystal lies 62 meV per atom above another structure of this formula, a measured one (COD 9011965) in space group R-3m."]}, "run_times": {"this_property": ["The learned potential PET-OMat, first guess at the structure, which DFT may not use (10 atoms): 10 s on 4 vCPUs (AMD EPYC).", "The learned potential PET-OMat, screening and relaxations of candidate slabs, 3 runs (at most 128 atoms): from 2.0 min (1 face) to 7.5 min (16 faces) on 16 vCPUs (AMD EPYC), summing to 12 min.", "r²SCAN+rVV10 relaxation in a fixed cell, 6 runs (cell with vacuum): from 23 s (30 atoms, 18 k-points, 2 steps) to 5.5 min (60 atoms, 12 k-points, 9 steps) on 16 vCPUs (AMD EPYC), summing to 9.9 min.", "r²SCAN+rVV10 single point, 9 runs: from 9 s (20 atoms, 12 k-points, cell with vacuum) to 74 s (60 atoms, 14 k-points, cell with vacuum) on 16 vCPUs (AMD EPYC), summing to 3.8 min.", "r²SCAN+rVV10 single point, 3 runs: from 20 s (10 atoms, 105 k-points) to 28 s (20 atoms, 8 k-points, cell with vacuum) on 4 vCPUs (AMD EPYC), summing to 71 s.", "r²SCAN+rVV10 single point with band energies, 3 runs (cell with vacuum): from 36 s (30 atoms, 21 k-points, bands at 21 k-points) to 2.2 min (60 atoms, 14 k-points, bands at 14 k-points) on 16 vCPUs (AMD EPYC), summing to 3.5 min.", "r²SCAN+rVV10 single point with band energies, 2 runs (10 atoms, bands at 1 k-point): 11 s (60 k-points) and 13 s (81 k-points) on 4 vCPUs (AMD EPYC).", "HSE06 single point with band energies (10 atoms, 60 k-points, bands at 6 k-points): 41 s on 16 vCPUs (AMD EPYC).", "HSE06 single point, 2 runs (20 atoms, cell with vacuum): 6.7 min (12 k-points) and 7.7 min (8 k-points) on 16 vCPUs (AMD EPYC).", "HSE06 single point (40 atoms, 4 k-points, cell with vacuum): 21 min on 32 vCPUs (AMD EPYC).", "Together these used 23 vCPU-hours.", "These runs were for 3 cuts of its faces together."]}}